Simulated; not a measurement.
{"formula": "Ni4In2N", "space_group": "I4/mmm", "property": "optical response and colour of a metal", "method": {"name": "r²SCAN", "program": "dft", "known_error": "In our tests on 21 metals, its reflectance near 633 nm missed the measured one by 4 percentage points in the median, but by 19 to 28 in copper, TiN and AuAl₂, and in an earlier test by 38 in VN."}, "notes": ["The spectrum is that of independent particles, without local fields or spin–orbit coupling. The free electrons' damping isn't calculated, but taken as 0.1 eV. The transitions between bands are smeared by 0.1 eV, and their lifetimes, which would smooth peaks and dips, are left out.", "A reflectance is a flat surface's at normal incidence, and the colour is that of its mirror reflection in daylight. They and ε are means over polarisations. The film is free-standing and has that mean ε, and the sunlight is AM1.5G. The sphere is far smaller than the wavelength, and a value for a range is a mean over photon energy. The dip is the lowest clear local minimum from 390 to 750 nm, and its place is only rough.", "These are the figures of the magnetic order that is given, and can change much with that order. The plasma energy and colour can be far off if the moments are false.", "The lowest plasmon is taken as the first energy at which ε₁ rises through zero with an ε₂ under 2, or under 5 if that zero is sharp. The strongest peak of energy loss can lie far higher. Over 8 eV ε₁ often grazes zero, so the plasmon can be many eV wide, and another zero could have counted. Its energy hasn't been tested against measurement."], "caution": "The crystal's structure or ground state is in some doubt; see the notes after the results.", "structure": {"cell": {"a": 3.755, "c": 13.329}, "sites": [["Ni", "4c", 0, 0.5, 0], ["Ni", "4e", 0, 0, 0.1372], ["In", "4e", 0, 0, 0.3343], ["N", "2a", 0, 0, 0]], "relaxed_in": "r²SCAN", "starting_structure": "a calculated one from the Alexandria database"}, "values": {"unscreened_plasma_energy_of_free_electrons_eV": 3.81, "least_unscreened_plasma_energy_over_polarisations_eV": 2.39, "polarisation_of_plasmon_and_onset": "across c", "lowest_plasmon_eV": 12.87, "interband_onset_eV": null, "reflectance_percent": {"450 nm": 45, "550 nm": 41, "633 nm": 49, "650 nm": 51}, "permittivity_at_633_nm": {"ε1": -1.6, "ε2": 14}, "dip_in_reflectance": {"wavelength_nm": 560, "reflectance_percent": 40}, "interband_ε2": {"0.5 eV": 104, "0.75 eV": 35, "1 eV": 20, "1.25 eV": 18, "1.5 eV": 16, "2 eV": 13, "3 eV": 16, "5 eV": 7.5}, "plasmonic_quality_−ε1/ε2_at_633_nm": 0.12, "colour_CIELAB": {"L*": 72, "a*": 5, "b*": -2, "C*": 6}, "sunlight_absorbed_by_an_opaque_piece_percent": 43, "daylight_through_a_10_nm_film_percent": 35, "width_of_hyperbolic_range_eV": 0.0, "absorption_of_a_small_sphere_in_water_um2_per_um3": {"400 to 700 nm": 16, "700 to 1350 nm": 6.8}, "mean_interband_ε2_from_800_to_2500_nm": 31}, "ground_state": {"method": "r²SCAN", "program": "dft", "energy_above_hull_meV_per_atom": 103, "magnetic_order": "ferromagnetic", "kind_of_order_is_decided_in_this_method": false}, "notes_on_the_results": {"notes": ["The free electrons' plasma energy is 3.81 eV (4.4 across c and 2.4 along c). The plasmon is given for light polarised across c, where the crystal conducts best. That polarisation's ε₁ first rises through zero at 2.05 eV, but with an ε₂ of 9.7 that is too damped to count as a plasmon. The lowest zero that is sharp, or has little loss, is the plasmon at 12.87 eV.", "Up to 8 eV, the mean ε₂ of the transitions between bands has a local peak of 16 at 3.0 eV. For light polarised across c, the ε₂ of the transitions between bands is already over 1 at 0.3 eV, the lowest energy that is looked at, so no onset is given. A clear window, in which it stays under 1 just above the plasmon, is looked for only where the plasmon lies under 5 eV.", "At 633 nm, by axis, ε is −1.6 + 10i across c and −1.8 + 21i along c. Depending on the polarisation, it reflects 46% across c and 56% along c, a contrast of 10 points.", "Between 0.5 and 5 eV, a small sphere of it in water absorbs with its most prominent peak at 2.08 eV, where its cross-section for each volume is 18 μm² per μm³ and ε is 0.45 + 9.7i for the polarisation that absorbs most. By 5 eV that cross-section has risen further, to 72. The sphere's plasmon needs ε₁ near −3.5 and a small ε₂.", "From 1.13 eV to 1.87 eV, ε₁ is negative for one polarisation and positive for another, and that is the widest of several such stretches. But to count as hyperbolic it has to be larger in size than ε₂ in both, and no such range is 0.05 eV wide. Within that stretch it comes nearest at 1.56 eV, where ε is −9.1 + 15i across c and 14 + 20i along c.", "The remaining notes are on the crystal's structure and ground state.", "The magnetic order is undecided, since the lowest states are too close to rank with confidence. DFT often gives a metal weak moments that the real one lacks, so this one's may not be real."]}, "run_times": {"this_property": ["r²SCAN single point with independent-particle optics (7 atoms, 1,125 k-points, 104 bands, k·p interpolation between the k-points, spin-polarised): 4.4 min on 4 vCPUs (Intel Xeon)."]}}